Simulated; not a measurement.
{"formula": "Sr8N4S", "space_group": "F-43m", "property": "relaxed structure and formation energy", "method": {"name": "r²SCAN+rVV10", "program": "dft", "known_error": "On compounds with a large volume per atom in our tests, it missed measured formation enthalpies by 0.06 eV per atom and volumes by 1.7% on average. Its competing phases and elements may have used any of our builds. Put on one zero, their energies agreed within 0.13 meV per atom in nine of ten, but about one magnetic run in fifty ended in another state."}, "notes": ["A learned potential took the relaxation's first steps, and DFT finished it. No distortion of lower symmetry was looked for, except any that an order of spins or orbitals brings, so the crystal may be unstable against one.", "The hull is built from a list of measured and predicted phases of these elements, in the same method. Most of those were relaxed by a learned potential and then loosely by DFT, which in a few left the potential's cell as it was.", "A label such as Sr1 counts that element's sites, in the structure's order.", "Our list of phases has no other structure of this formula, so none was compared."], "caution": "Some of these results are doubtful; see the notes after them.", "values": {"formation_energy_eV_per_atom": -0.927, "energy_above_hull_meV_per_atom": 70, "cohesive_energy_eV_per_atom": 3.84, "band_gap_eV": 0.8, "gap_is_direct": true, "least_direct_gap_eV": 0.8, "density_g_per_cm3": 3.68, "volume_Å3_per_atom": 27.42, "magnetic_order": "none", "dimensions_of_bonding": 3, "is_polar": false, "nearest_neighbours_Å": {"Sr–N": 2.62, "Sr–S": 2.8}, "neighbours": {"Sr1": "3 N at 2.64 Å and 1 S at 2.80 Å [SrN₃S tetrahedron, angles 99 to 118°]", "Sr2": "3 N at 2.62 Å [SrN₃, with angles of 97°]", "N": "6 Sr (3 at 2.62 and 3 at 2.64 Å)", "S": "4 Sr at 2.80 Å"}, "shortest_distances_of_other_pairs_Å": {"Sr–Sr": 3.39}, "lowest_mixture_of_other_formulas": [{"formula": "Sr2N", "space_group": "R-3m", "share_of_atoms": 0.692, "formation_energy_eV_per_atom": -0.724, "structure_is_from": "the Materials Project"}, {"formula": "SrN", "space_group": "C2/m", "share_of_atoms": 0.154, "formation_energy_eV_per_atom": -0.737, "structure_is_from": "the Materials Project"}, {"formula": "SrS", "space_group": "Fm-3m", "share_of_atoms": 0.154, "formation_energy_eV_per_atom": -2.489, "structure_is_from": "the Materials Project"}], "energy_above_that_mixture_meV_per_atom": 70}, "structure": {"cell": {"a": 11.255}, "sites": [["Sr", "16e", 0.1434, 0.1434, 0.1434], ["Sr", "16e", 0.6088, 0.6088, 0.6088], ["N", "16e", 0.3766, 0.3766, 0.3766], ["S", "4a", 0, 0, 0]], "relaxed_in": "r²SCAN+rVV10", "before_relaxation": {"source": "a calculated one from the Alexandria database", "space_group": "F-43m", "cell": {"a": 11.352}, "sites": [["Sr", "16e", 0.1431, 0.1431, 0.1431], ["Sr", "16e", 0.6089, 0.6089, 0.6089], ["N", "16e", 0.3768, 0.3768, 0.3768], ["S", "4a", 0, 0, 0]]}}, "notes_on_the_results": {"notes": ["Through its 3 N and 1 S, Sr1 shares edges with 3 Sr, and corners with 12 Sr (Sr–N/S–Sr 99 to 178°). Through its 3 N, Sr2 shares edges with 3 Sr, and corners with 9 Sr (Sr–N–Sr 99 to 178°).", "The formation energy is relative to fcc Sr (ferromagnetic in r²SCAN+rVV10, unlike the real metal; the moments lower that metal by about 8 meV per Sr atom), N₂ molecules and orthorhombic S₈.", "No moments survive from a start with parallel spins.", "The band gap is direct, at L.", "At its size, the gap in r²SCAN+rVV10 is typically 20 to 40% too narrow, by our tests, and can be under half the real one."]}, "run_times": {"relaxation_and_ground_state": ["The learned potential PET-MAD, first guess at the structure, which DFT may not use (13 atoms): 14 s on 4 vCPUs (AMD EPYC).", "r²SCAN+rVV10 single point, 2 runs (13 atoms): 13 s (5×5×5 k-mesh) and 15 s (3×3×3 k-mesh, spin-polarised) on 4 vCPUs (AMD EPYC).", "r²SCAN+rVV10 relaxation (13 atoms, 4×4×4 k-mesh, 4 steps): 20 s on 4 vCPUs (AMD EPYC).", "r²SCAN+rVV10 single point with band energies, 2 runs (13 atoms, 4×4×4 k-mesh): 15 s (bands at 34 k-points) and 18 s (bands at 28 k-points) on 16 vCPUs (AMD EPYC).", "Together these used 13 vCPU-minutes."]}}